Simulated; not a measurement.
{"property": "core-level binding energies and their shifts (XPS)", "surface": "bare Pt(111)", "species": "What this step leaves on the surface.", "step": "Dissociative adsorption, on bare Pt(111): RuO₄ dissociates at its bond to O", "equation": "RuO₄ → RuO₃* + O*", "notation": "A star marks what is bound to the surface.", "molecules": ["RuO₄, ruthenium tetroxide"], "structure_from": "r²SCAN+rVV10 in our DFT code relaxed it, after a search with a learned potential. In that functional the step's energy is -2.68 eV, where a negative one is downhill. That doesn't show that the step occurs, and the product may have lower forms.", "series": ["Core levels after a step on several surfaces: RuO₄ dissociates at its bond to O, changing the surface"], "slab": "The slab was cut from the bulk crystal, with 4 atomic layers. The lowest 2 are held at the bulk's places. Here its cell has 64 Pt, Ru and 4 O in all, on 1.07 nm², which makes 0.94 of the added species per nm².", "definition": "A binding energy is the energy that takes one electron out of that atom's core shell, with the other electrons relaxed and the nuclei held, as in the main line of an X-ray photoelectron spectrum (XPS). It counts from the Fermi level. For a shift from a gas, the clean face's work function is added. A shift is this line less the other, so that a positive one is a higher binding energy. Its initial-state part is the change in the depth of the shell's Kohn–Sham level without a hole, and its final-state part is the rest, which is negative where the hole is better screened. Satellites, multiplets and vibrations are left out.", "method": "Plane-wave PAW DFT in VASP 6.6.1, in r²SCAN, RPBE and PBEsol, all on that one structure, with a cutoff of 450 eV, real-space projectors, Gaussian smearing of 0.15 eV, a Γ-centred 3×3 mesh, and the Coulomb kernel cut off across the vacuum. The PAW files are Pt, Ru and O. Each energy is the difference of two self-consistent total energies, with and without the hole (ΔSCF). The hole is spherical and has no spin, and the rest of the core is frozen. The runs have no spin. The electron goes to the Fermi level. Our own classical correction, for a charge and its mirror image with the calculated dipole, takes out the repulsion of the hole's periodic images. Charges are Bader's, from critic2, and count the hole's own. They're only a rough guide to a shift, since a hole makes its atom's basin swell, and the border between two atoms of one element moves easily. So a species' gain of Bader electrons overstates what the hole draws from the slab, most of all where its atom is bonded to the surface. A bond here is a distance within about 0.4 Å of the sum of two covalent radii.", "scale": "The calculation gives only differences, so each functional is made to match one measured line of each element, which no shift depends on: Ru 3d5/2 at 280 eV from the Fermi level in ruthenium (as given by the X-Ray Data Booklet); O 1s at 539.9 eV in H2O gas (as given by Ozaki et al., 2016); Pt 4f7/2 at 71.07 eV from the Fermi level in platinum (as given by NIST Technical Note 1289).", "known_errors": "Our lab check was on faces of metals, clean and with atoms or small molecules. r²SCAN missed 19 measured shifts of the substrate's own top atoms by 0.07 eV on average, or 20% of their mean size (RPBE by 0.06 eV and PBEsol by 0.06 eV), and by 0.1 at most, and had the right sign in 15 of the 15 of 0.2 eV or more. It missed 34 binding energies by 0.20 eV on average, or 0.05% (RPBE by 0.26 eV and PBEsol by 0.27 eV), and by 0.7 at most. In a change of those from one species or surface to another it missed by 0.29 eV, or 23% of the changes' mean size. That met our own marks. It had no case like this one, with such a species on this sort of substrate, so these values' errors may be larger. A transition metal's own line in a compound is less sure: r²SCAN missed 6 measured shifts of Ti, Cr, Fe and Co between gases by 0.45 eV on average, or 18% (HSE06 by 0.30 eV). The scale of Ru is set in a metallic crystal, and carries over to other materials less well. On such scales r²SCAN's binding energies of gases were off from measurements by -0.1 to +0.1 eV for Sn, -1.2 to -0.3 eV for Ti, -1.1 to -0.3 eV for Cr, +0.3 to +0.4 eV for Fe and +0.2 to +0.9 eV for Co (at most 0.3%), and no other element was tested. A distance between such a line and another element's has that error too, and shifts between like compounds should be surer. On the molecules by which we chose the PAW files, r²SCAN's shifts differed on average from those of all-electron PySCF, whose whole core relaxes, by 0.34 eV for Ru (5%; 3 molecules; 0.07 eV in the final-state part alone), 0.03 eV for O (2%; 8 molecules; 0.05 eV in the final-state part alone) and 0.03 eV for Pt (2%; 3 molecules; 0.05 eV in the final-state part alone). In tests on Al, Cu or Ru, a line moved by 0.02 eV on average and 0.07 at most with the holes twice as far apart, at the same coverage (6 holes, in PBEsol); by 0.01 eV on average and 0.02 at most with a finer k-mesh (6 holes, in PBEsol); by 0.04 eV on average and 0.14 at most with a cutoff of 600 eV and exact projectors (6 holes, in r²SCAN). At the top of a tall species the holes' distance moved one by 0.11 eV. No thicker slab of a metal was tested. No shift of a surface species from a free molecule was checked against measurements, and such a one also has the error of the face's vacuum level. The lines are for this coverage, and include the field of the species in the other cells. In three PBEsol tests outside metals, a quarter of the coverage moved a line by 0.14 to 0.37 eV, or 14 to 27% of the species' change to the vacuum level. A line also depends on its structure: bonds 0.02 Å shorter moved one molecule's Hf 4f by 0.22 eV.", "doubts_on_the_structure": ["The program warned of the electronic state or energy of the lowest product (unconfirmed nonmagnetic state)."], "substrate": {"about": "Its own lines are of a hole in a supercell of 64 atoms of the bulk crystal, at the slab's calculated lattice. The scales' crystals have lattices of their own, so even a pure metal's line can differ a little from the one that sets its scale.", "binding_energy_eV": {"Pt 4f7/2": {"r²SCAN": 71.06, "RPBE": 71.06, "PBEsol": 71.06}}, "clean_face's_work_function_eV": {"r²SCAN": 5.79, "RPBE": 5.53, "PBEsol": 5.84}, "work_function_with_the_species_in_r²SCAN_eV": 6.02}, "lines": [{"line": "Ru 3d5/2", "atom": "Ru1", "which_is": "Ru in O3Ru, bonded to 3 O, and to Pt of the surface", "atoms_like_it_with_itself": 1, "bond_lengths_ang": {"O": [1.67, 1.78, 1.79], "surface Pt": [2.54]}, "height_over_the_clean_face's_outermost_heavy_atom_ang": 2.3, "binding_energy_eV": {"r²SCAN": 282.27, "RPBE": 282.06, "PBEsol": 282.02}, "shifts": [{"from": "free RuO4's Ru bonded to 4 O", "eV": {"r²SCAN": -7.6, "RPBE": -7.29, "PBEsol": -6.99}, "initial-state_part_in_r²SCAN_eV": -3.24, "final-state_part_in_r²SCAN_eV": -4.36}], "in_r²SCAN": {"bader_charge_without_and_with_the_hole_e": [1.56, 1.11], "species'_gain_of_bader_electrons_with_the_hole": 1.16, "correction_for_the_hole's_images_already_included_eV": 0.0}}, {"line": "O 1s", "atom": "O2", "which_is": "O, bonded to 3 Pt of the surface", "atoms_like_it_with_itself": 1, "bond_lengths_ang": {"surface Pt": [2.02, 2.03, 2.03]}, "height_over_the_clean_face's_outermost_heavy_atom_ang": 1.1, "binding_energy_eV": {"r²SCAN": 529.89, "RPBE": 530.05, "PBEsol": 530.28}, "shifts": [{"from": "free RuO4's O bonded to Ru", "eV": {"r²SCAN": -3.64, "RPBE": -3.57, "PBEsol": -3.3}, "initial-state_part_in_r²SCAN_eV": 0.11, "final-state_part_in_r²SCAN_eV": -3.75}], "in_r²SCAN": {"bader_charge_without_and_with_the_hole_e": [-0.71, -0.6], "species'_gain_of_bader_electrons_with_the_hole": 0.91, "correction_for_the_hole's_images_already_included_eV": 0.0}}, {"line": "O 1s", "atom": "O3", "which_is": "O in O3Ru, bonded to Ru, and to Pt of the surface", "atoms_like_it_with_itself": 2, "bond_lengths_ang": {"Ru": [1.78], "surface Pt": [2.02]}, "height_over_the_clean_face's_outermost_heavy_atom_ang": 2.1, "binding_energy_eV": {"r²SCAN": 529.76, "RPBE": 529.88, "PBEsol": 530.09}, "shifts": [{"from": "free RuO4's O bonded to Ru", "eV": {"r²SCAN": -3.77, "RPBE": -3.74, "PBEsol": -3.49}, "initial-state_part_in_r²SCAN_eV": -0.28, "final-state_part_in_r²SCAN_eV": -3.49}], "in_r²SCAN": {"bader_charge_without_and_with_the_hole_e": [-0.68, -0.55], "species'_gain_of_bader_electrons_with_the_hole": 0.9, "correction_for_the_hole's_images_already_included_eV": 0.0}}, {"line": "O 1s", "atom": "O4", "which_is": "O in O3Ru, bonded to Ru", "atoms_like_it_with_itself": 1, "bond_lengths_ang": {"Ru": [1.67]}, "height_over_the_clean_face's_outermost_heavy_atom_ang": 3.4, "binding_energy_eV": {"r²SCAN": 529.28, "RPBE": 529.39, "PBEsol": 529.55}, "shifts": [{"from": "free RuO4's O bonded to Ru", "eV": {"r²SCAN": -4.25, "RPBE": -4.23, "PBEsol": -4.03}, "initial-state_part_in_r²SCAN_eV": -0.63, "final-state_part_in_r²SCAN_eV": -3.62}], "in_r²SCAN": {"bader_charge_without_and_with_the_hole_e": [-0.59, -0.5], "species'_gain_of_bader_electrons_with_the_hole": 0.95, "correction_for_the_hole's_images_already_included_eV": 0.0}}, {"line": "Pt 4f7/2", "atom": "Pt5", "which_is": "surface Pt bonded to 9 Pt, and to O of the species", "atoms_like_it_with_itself": 5, "bond_lengths_ang": {"Pt": "2.69 to 2.96", "species O": [2.02]}, "height_over_the_clean_face's_outermost_heavy_atom_ang": 0.1, "binding_energy_eV": {"r²SCAN": 71.29, "RPBE": 71.24, "PBEsol": 71.23}, "shifts": [{"from": "the substrate's own line", "eV": {"r²SCAN": 0.23, "RPBE": 0.18, "PBEsol": 0.17}, "initial-state_part_in_r²SCAN_eV": 0.1, "final-state_part_in_r²SCAN_eV": 0.13}], "in_r²SCAN": {"bader_charge_without_and_with_the_hole_e": [0.21, 0.21], "range_of_the_like_atoms'_initial-state_shifts_from_this_one_eV": [-0.05, 0.14], "correction_for_the_hole's_images_already_included_eV": 0.0}}, {"line": "Pt 4f7/2", "atom": "Pt6", "which_is": "surface Pt bonded to 9 Pt, and to Ru of the species", "atoms_like_it_with_itself": 1, "bond_lengths_ang": {"Pt": "2.70 to 2.96", "species Ru": [2.54]}, "height_over_the_clean_face's_outermost_heavy_atom_ang": 0.1, "binding_energy_eV": {"r²SCAN": 71.18, "RPBE": 71.13, "PBEsol": 71.12}, "shifts": [{"from": "the substrate's own line", "eV": {"r²SCAN": 0.12, "RPBE": 0.07, "PBEsol": 0.06}, "initial-state_part_in_r²SCAN_eV": -0.06, "final-state_part_in_r²SCAN_eV": 0.18}], "in_r²SCAN": {"bader_charge_without_and_with_the_hole_e": [-0.11, -0.07], "correction_for_the_hole's_images_already_included_eV": 0.0}}], "agreement_of_the_functionals": {"shifts_whose_sign_they_agree_on": 5, "shifts_whose_sign_they_disagree_on": 0, "other_shifts_within_0.1_eV_of_zero_in_one_or_more": 1, "their_mean_span": "0.26 eV, or 8% of the shifts' mean size"}, "clean_face's_top_atoms'_binding_energies_in_r²SCAN_eV": ["Pt bonded to 9 Pt, 0.0 Å deep: 70.72", "Pt bonded to 12 Pt, 2.3 Å deep: 71.01"], "structure": {"about": "In Å, with z along the outward normal. The atoms with lines are numbered, and the rest of the species and the slab's nearest atoms follow.", "cell_ang": [[11.102, 0.0, 0.0], [-5.551, 9.615, 0.0], [0.0, 0.0, 21.0]], "atoms": ["Ru1 0.00 0.00 0.00", "O2 4.56 2.17 -1.14", "O3 1.63 0.69 -0.21", "O4 -1.07 0.63 1.12", "Pt5 6.04 3.02 -2.21", "Pt6 -1.09 0.61 -2.21", "O 0.20 -1.76 -0.19", "Pt 0.40 -1.95 -2.18", "Pt 1.83 0.57 -2.21", "Pt 3.08 3.04 -2.22", "Pt 4.58 0.44 -2.20", "Pt 8.73 3.00 -2.25", "Pt 7.38 5.35 -2.26", "Pt -3.79 0.53 -2.28", "Pt 7.29 3.74 -4.53", "Pt -2.37 1.35 -4.52", "Pt 4.52 5.35 -2.30", "Pt 0.34 3.00 -2.29", "Pt -2.42 -1.86 -2.29", "Pt -1.00 -1.04 -4.51", "Pt 0.38 1.36 -4.52", "Pt 5.93 1.36 -4.54", "Pt 4.55 3.75 -4.55"]}, "run_times": ["the ground state of a slab in VASP, in PBEsol and then RPBE and then r²SCAN (69 atoms): 1,346 s on 16 vCPUs (AMD EPYC).", "a core hole of a slab in VASP, in PBEsol and then RPBE and then r²SCAN, 6 runs (69 atoms): 1,468 to 2,705 s each on 16 vCPUs (AMD EPYC, Intel Xeon)."]}